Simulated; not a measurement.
{"material": "amorphous Si₉₂Al₈ oxynitride with 75% N", "family": "silicate glasses and oxynitrides", "design": {"base": "Si", "second": "Al", "second_percent": 8, "third": null, "third_percent": 0, "fourth": null, "fourth_percent": 0, "nitrogen": 75}, "nominal_atomic_percent": {"Al": 3.3, "N": 44.08, "O": 14.69, "Si": 37.93}, "method": "One cell of this glass, which learned potentials quenched from the melt and DFT then relaxed. One cell's values scatter about the glass's. Springs kept the hot anions from pairing. So fast a quench leaves more disorder than a real glass has, and the composition may really crystallise or unmix. VASP then calculated the cells in r²SCAN+rVV10 at one k-point, without spin. A cell counts as relaxed if no force is over 0.15 eV/Å. A learned potential proposes how the ions follow a strain or a field, and directions in which it slides are pinned. That can leave one cell's modulus a fifth too high. The moduli are Voigt's averages, an upper bound. Neighbours are counted within 1.32 times the cation's usual distance to its three nearest anions, and their means are over the cations. The mean bond length averages each kind of bond's median. The formation energy is from the elements' crystals and molecules, whose runs had their own cutoff and k-meshes, with no correction. The electrons' responses are plain r²SCAN's. The spectrum is of independent electrons on a finer mesh, with the empty bands raised by HSE06's shift. Tauc's line is fitted where α is 30,000 to 200,000 per cm, and no gap is given where it ends well below the cells' lowest transitions. The index is at 633 nm, from ε∞ in a finite field, with that spectrum's dispersion.", "check_against_measurements": {"summary": "Against measurements on dense films and bulk glasses of oxides and oxynitrides, this method's mean error, and its root-mean-square error in a change, were: density 1% low and 5% (45 cases); Young's modulus 18% low and 21% (29 cases); index 1% high and 3% (34 cases); dielectric constant κ 3% low and 37% (76 cases); Tauc gap 13% low and 23% (31 cases, and 1 with no value). Over amorphous materials of all sorts, they were 1% high and 2% for 50 bond lengths, and 1% high and 13% for 53 coordination numbers. No formation energy or thermal conductivity was compared.", "properties": {"density": {"bar": "met", "least_change_taken_as_resolved": "12%"}, "Young's modulus": {"bar": "missed, with an error in a change of 21% (23% among films), against a bar of 11% and 64% for predicting no change", "least_change_taken_as_resolved": "26%"}, "refractive index": {"bar": "missed, with an error in a change of 4.1% among films, against a bar of 3.5% and 19% for predicting no change", "least_change_taken_as_resolved": "7%"}, "dielectric constant κ": {"bar": "missed, with an error in a change of 37% (45% among films), against a bar of 15% and 90% for predicting no change", "least_change_taken_as_resolved": "45%"}, "Tauc gap": {"bar": "missed, with an error in a change of 23%, against a bar of 9% and 39% for predicting no change", "least_change_taken_as_resolved": "26%"}, "mean bond length": {"bar": "missed, with an error in a change of 2.7% among films, against a bar of 2% and 22% for predicting no change", "least_change_taken_as_resolved": "4%"}, "mean coordination number": {"bar": "missed, with an error in a change of 13% (15% among films), against a bar of 10% and 69% for predicting no change", "least_change_taken_as_resolved": "17%"}}}, "atoms_in_the_cell": {"Al": 4, "N": 46, "O": 15, "Si": 39}, "density_g_per_cm3": 3.05, "youngs_modulus_gpa": 238.574, "mean_coordination": 3.977, "mean_bond_length_angstrom": 1.724, "formation_energy_ev_per_atom": -1.528, "bulk_modulus_gpa": 162.291, "shear_modulus_gpa": 95.05, "failures": [], "structure_from_the_learned_potential": {"cubic_cell_side_angstrom": 10.441, "positions_angstrom": {"Al": [[4.286, 7.911, 8.85], [1.802, 8.764, 0.292], [7.27, 1.462, 5.438], [3.183, 9.01, 6.33]], "N": [[8.158, 6.881, 3.876], [1.989, 10.37, 1.287], [10.176, 7.939, 7.167], [7.029, 9.615, 8.423], [8.76, 6.647, 9.264], [5.599, 4.172, 3.809], [1.727, 9.664, 7.299], [0.305, 6.97, 4.421], [1.318, 0.978, 9.318], [0.171, 2.361, 1.036], [8.645, 2.957, 5.534], [5.136, 3.246, 8.278], [0.877, 3.797, 4.357], [4.725, 8.562, 7.214], [4.133, 5.035, 0.499], [9.568, 0.439, 7.836], [8.184, 8.844, 0.393], [4.219, 5.321, 6.206], [5.776, 2.818, 1.391], [2.445, 7.425, 5.831], [7.44, 7.739, 6.683], [5.771, 10.191, 0.528], [3.817, 2.746, 5.647], [3.63, 1.05, 7.98], [4.344, 10.235, 3.013], [3.304, 3.17, 2.799], [1.306, 4.787, 9.794], [3.569, 0.095, 5.417], [2.398, 7.08, 0.678], [2.783, 5.872, 3.387], [7.943, 4.041, 8.119], [1.303, 5.457, 6.921], [7.297, 1.723, 9.62], [5.715, 7.517, 9.982], [9.144, 5.849, 6.431], [3.232, 6.452, 8.576], [9.548, 9.223, 2.926], [7.957, 0.868, 1.699], [6.767, 8.788, 2.636], [2.366, 8.329, 3.087], [3.171, 2.365, 0.16], [6.449, 10.154, 5.519], [9.638, 1.491, 3.643], [2.771, 3.58, 7.981], [6.903, 5.164, 5.804], [6.54, 5.784, 1.898]], "O": [[1.332, 1.674, 6.551], [7.149, 1.66, 7.239], [5.705, 1.679, 4.262], [6.667, 4.937, 9.993], [4.635, 7.759, 1.946], [8.192, 3.415, 2.43], [3.118, 9.211, 9.54], [10.045, 9.953, 5.455], [1.062, 4.683, 1.869], [9.215, 4.427, 0.173], [0.254, 8.467, 10.047], [0.042, 3.163, 8.151], [5.617, 6.886, 4.325], [9.685, 6.961, 1.614], [1.481, 0.24, 3.841]], "Si": [[2.58, 10.004, 2.85], [0.318, 4.082, 0.574], [2.488, 10.388, 8.588], [4.115, 3.812, 6.962], [2.718, 5.788, 10.081], [5.688, 5.963, 0.373], [6.592, 1.336, 0.716], [5.439, 5.404, 5.01], [1.253, 4.283, 8.154], [10.061, 2.85, 4.611], [6.755, 2.85, 8.435], [0.288, 6.616, 6.156], [8.231, 4.334, 6.475], [6.673, 8.955, 10.004], [1.959, 4.32, 3.19], [9.413, 7.687, 0.128], [7.93, 0.606, 8.379], [5.032, 0.13, 4.596], [0.428, 1.594, 7.974], [9.624, 7.463, 3.204], [8.16, 9.596, 1.951], [2.893, 6.202, 6.929], [9.15, 2.059, 2.08], [10.329, 10.386, 3.935], [4.488, 2.914, 4.066], [6.303, 9.041, 6.888], [6.666, 7.106, 3.032], [6.645, 4.056, 2.381], [0.07, 9.575, 6.974], [8.752, 7.201, 7.651], [8.205, 5.034, 9.509], [4.091, 3.376, 1.21], [3.668, 2.474, 8.939], [5.291, 9.303, 1.952], [1.986, 7.158, 4.238], [1.615, 1.408, 0.51], [3.137, 7.081, 2.161], [2.993, 1.376, 6.351], [7.784, 6.58, 5.49]]}}, "structure_relaxed_by_dft": {"cubic_cell_side_angstrom": 10.436, "positions_angstrom": {"Al": [[4.276, 7.912, 8.848], [1.799, 8.761, 0.305], [7.265, 1.464, 5.434], [3.183, 9.003, 6.329]], "N": [[8.148, 6.873, 3.866], [1.993, 10.364, 1.296], [10.165, 7.934, 7.16], [7.03, 9.607, 8.415], [8.755, 6.647, 9.259], [5.592, 4.174, 3.795], [1.726, 9.657, 7.295], [0.304, 6.967, 4.414], [1.311, 0.968, 9.317], [0.173, 2.363, 1.025], [8.63, 2.948, 5.526], [5.139, 3.243, 8.276], [0.875, 3.801, 4.367], [4.719, 8.564, 7.217], [4.132, 5.031, 0.494], [9.564, 0.438, 7.831], [8.181, 8.842, 0.391], [4.205, 5.319, 6.197], [5.775, 2.819, 1.389], [2.431, 7.421, 5.833], [7.425, 7.734, 6.673], [5.766, 10.189, 0.523], [3.824, 2.74, 5.645], [3.631, 1.042, 7.984], [4.34, 10.226, 3.013], [3.302, 3.166, 2.8], [1.307, 4.785, 9.786], [3.575, 0.088, 5.413], [2.409, 7.082, 0.682], [2.782, 5.865, 3.387], [7.946, 4.042, 8.116], [1.295, 5.451, 6.918], [7.296, 1.72, 9.617], [5.708, 7.512, 9.972], [9.13, 5.845, 6.422], [3.225, 6.458, 8.573], [9.548, 9.215, 2.923], [7.957, 0.87, 1.694], [6.763, 8.796, 2.637], [2.373, 8.323, 3.09], [3.172, 2.363, 0.161], [6.444, 10.154, 5.524], [9.646, 1.497, 3.623], [2.775, 3.579, 7.982], [6.887, 5.148, 5.802], [6.527, 5.79, 1.896]], "O": [[1.344, 1.669, 6.552], [7.144, 1.665, 7.234], [5.709, 1.677, 4.247], [6.669, 4.926, 9.996], [4.646, 7.748, 1.961], [8.197, 3.423, 2.427], [3.113, 9.201, 9.542], [10.037, 9.95, 5.453], [1.07, 4.677, 1.867], [9.214, 4.425, 0.175], [0.261, 8.461, 10.037], [0.041, 3.162, 8.143], [5.622, 6.89, 4.337], [9.677, 6.954, 1.608], [1.481, 0.231, 3.855]], "Si": [[2.579, 9.998, 2.861], [0.324, 4.079, 0.571], [2.487, 10.378, 8.586], [4.116, 3.811, 6.957], [2.718, 5.791, 10.074], [5.682, 5.96, 0.368], [6.586, 1.336, 0.719], [5.427, 5.397, 5.005], [1.255, 4.28, 8.147], [10.044, 2.854, 4.599], [6.757, 2.854, 8.441], [0.286, 6.611, 6.149], [8.221, 4.33, 6.468], [6.673, 8.95, 9.995], [1.956, 4.309, 3.197], [9.406, 7.686, 0.125], [7.926, 0.608, 8.375], [5.038, 0.127, 4.591], [0.429, 1.594, 7.97], [9.615, 7.452, 3.201], [8.158, 9.596, 1.951], [2.883, 6.194, 6.931], [9.147, 2.063, 2.067], [10.318, 10.385, 3.932], [4.488, 2.91, 4.061], [6.298, 9.034, 6.884], [6.653, 7.113, 3.027], [6.646, 4.061, 2.377], [0.069, 9.567, 6.971], [8.739, 7.2, 7.642], [8.206, 5.033, 9.504], [4.089, 3.376, 1.211], [3.673, 2.472, 8.936], [5.287, 9.307, 1.949], [1.985, 7.152, 4.235], [1.621, 1.406, 0.509], [3.14, 7.072, 2.167], [3.002, 1.368, 6.348], [7.758, 6.574, 5.477]]}}, "run_times": ["melt and quench on the learned potential PET-MAD-S 1.6 (with VASP's single points, to correct its pressure), 6 runs (102 to 104 atoms): 3,690 to 4,041 s each on 4 vCPUs (Intel Xeon).", "r²SCAN+rVV10 relaxation in VASP, 6 runs (102 to 104 atoms): 259 to 1,552 s each on 16 vCPUs (AMD EPYC, Intel Xeon).", "r²SCAN response to a field in VASP, 4 runs (102 to 104 atoms): 747 to 989 s each on 16 vCPUs (AMD EPYC, Intel Xeon).", "r²SCAN+rVV10 force constants in VASP, 4 runs (102 to 104 atoms): 469 to 627 s each on 16 vCPUs (AMD EPYC).", "r²SCAN+rVV10 elastic constants in VASP, 6 runs (102 to 104 atoms): 519 to 947 s each on 16 vCPUs (AMD EPYC, Intel Xeon).", "HSE06 levels in VASP, 4 runs (102 to 104 atoms): 75 to 125 s each on 16 vCPUs (AMD EPYC, Intel Xeon).", "r²SCAN optical spectrum in VASP, 4 runs (102 to 104 atoms): 417 to 841 s each on 16 vCPUs (AMD EPYC)."]}